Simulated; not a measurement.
{"formula": "BaSr3Ti4O12", "space_group": "I4mm", "property": "barrier to an ion's migration", "of": {"ion": "O", "charge": -2, "mechanism": "vacancy", "path": "the easiest that leads in all three directions"}, "method": {"name": "r²SCAN in a supercell, on paths from nudged elastic bands in the learned potential PET-MAD", "program": "The DFT code, with UPET 0.3.1 and ASE 3.30 for the paths", "known_error": "For doubly charged ions in crystals without moments we have compared only four barriers with measurements, which plain r²SCAN missed by 0.1 to 0.3 eV, three of them too low."}, "notes": ["The barrier is the least energy, above the lowest form of one isolated vacancy, at which the hops that were found join into one network in three directions. The energy to make the vacancy, its binding to other defects, and zero-point motion are left out.", "The supercell has 80 atoms and repeats every 11.1 Å, with the crystal's lattice held. The vacancy is made by removing O²⁻, against a uniform background charge, so no polaron goes with it.", "The potential's own values and the size corrections come from structures that the learned potential PET-MAD relaxed and DFT didn't. The potential was trained on r²SCAN, and has no notion of charge.", "Each energy has its own size correction, for the strain between the defect and its periodic copies, which the potential finds in a cell of 320 atoms. By a sum over point charges, the charge's interaction with its copies makes the barrier too high by about 0.5 eV divided by the static permittivity, which wasn't calculated.", "An element's sites are numbered in the order in which the structure lists them.", "Fixed settings of the search for hops, unless a run says otherwise: BFGS relaxes the defect's forms to 0.015 eV/Å or for 150 steps, whichever comes first. A band starts with 5 to 9 images between its ends, and has springs of 1 eV/Å² and the improved tangent. FIRE moves it to 0.3 eV/Å or for 25 steps, and then, with its top image climbing and looser limits for the others, to 0.04 eV/Å or for 80 steps. A band that passes a resting place is split there. A top image that hasn't settled is then moved on its own, by BFGS. A hop is given up if its ends relax to other places, if over 0.12 eV/Å is left on its top image, or if an atom jumps over 2.2 Å between images. In a larger cell BFGS relaxes each form and saddle to 0.01 eV/Å or for 110 steps, with a saddle kept from moving along its band. Any band still running 120 minutes into the search is stopped, and so is any relaxation at 180 minutes.", "Fixed settings of DFT's correction of a hop: it takes up to 10 quasi-Newton steps, which start from the potential's force constants and move no atom over 0.2 Å. They end once the next is predicted to change the energy by under 0.02 eV, or 0.06 after the last that is allowed, and that change is added. A saddle whose first forces reach 0.15 eV/Å (rms) is also tested by a step off it, if any step is left.", "The remaining notes are on the crystal's structure and ground state.", "The gap in r²SCAN is typically 20 to 30% too narrow, by our tests."], "caution": "Some of these results are doubtful; see the notes after them.", "structure": {"cell": {"a": 7.844, "c": 7.927}, "sites": [["Ba", "2a", 0, 0, 0.0004], ["Sr", "2a", 0, 0, 0.4955], ["Sr", "4b", 0, 0.5, 0.4962], ["Ti", "8c", 0.2497, 0.2497, 0.744], ["O", "8c", 0.2472, 0.2472, 0.5089], ["O", "8d", 0.2512, 0, 0.2589], ["O", "8d", 0.2527, 0, 0.7565]], "relaxed_in": "r²SCAN", "starting_structure": "an ordered model of a disordered alloy, made by putting other elements into a structure from the Materials Project or the Crystallography Open Database and relaxing it with the learned potential PET-OMat"}, "values": {"barrier_in_all_three_directions_eV": 0.58, "hops_calculated_in_DFT": [{"between": "O1 and O3", "length_Å": 2.76, "direction": "along ⟨101⟩", "saddle_above_the_lowest_form_eV": 0.47}, {"between": "O2 and O3", "length_Å": 2.75, "direction": "along ⟨110⟩", "saddle_above_the_lowest_form_eV": 0.51}, {"between": "O2 and O1", "length_Å": 2.77, "direction": "along ⟨101⟩", "saddle_above_the_lowest_form_eV": 0.58}, {"between": "O1 and O3", "length_Å": 2.82, "direction": "along ⟨101⟩", "saddle_above_the_lowest_form_eV": 0.67}], "energy_above_the_lowest_form_eV": {"O2": 0.0, "O1": 0.02, "O3": 0.07}, "neighbours_of_the_moving_ion": {"at_the_limiting_saddle": "1 Ti at 1.77 Å and 2 Sr at 2.41 Å", "nearest_other_atom_there": "O at 2.67 Å", "nearest_Ti_there_had_they_not_moved": "1.63 Å", "nearest_Ti_when_it_is_on_its_lattice_site": "2 at 1.86 to 2.10 Å"}, "size_correction_in_the_barrier_eV": 0.08, "by_the_learned_potential_alone": {"barrier_in_all_three_directions_eV": 0.6, "energies_along_the_limiting_hop_without_size_correction_eV": [0.06, 0.17, 0.4, 0.56, 0.44, 0.15, 0.0], "limiting_hop_bows_by_Å": 0.1}}, "ground_state": {"method": "r²SCAN", "program": "dft", "energy_above_hull_meV_per_atom": 5, "magnetic_order": "none"}, "notes_on_the_results": {"notes": ["As the potential relaxes it, without DFT, the vacancy is lowest at O1. It is 0.01 eV higher at O2 and 0.05 eV higher at O3.", "On the potential's vacancy and saddle, r²SCAN found forces of 0.10 eV/Å (rms). Relaxing them in r²SCAN moved atoms by up to 0.08 Å. That took 3 steps for the vacancy and 3 steps for the saddle.", "The easiest path, which crosses the crystal in the ab plane, takes 0.51 eV, by a calculation that rests partly on structures which only the potential relaxed.", "In the supercell the potential has 0.60 eV for the saddle that limits its own easiest path, and on the same structures, with no atom moved, a second potential, PET-OMat, has 0.47 eV.", "The search follows a limited number of forms and hops, and can miss a lower path. Of 17 candidate hops, 7 were followed to a saddle."]}, "run_times": {"this_property": ["The learned potential PET-MAD, relaxations and nudged elastic bands for a vacancy's hops (79 atoms, at least 7 paths, minima and saddles relaxed again with 319 atoms): 6.2 min on 16 vCPUs (Intel Xeon).", "The learned potential PET-MAD, finite-difference Hessian to precondition DFT's steps, 7 runs (79 atoms): 78 s to 2.4 min each on 4 vCPUs, summing to 11 min.", "r²SCAN single point, 26 runs (79 atoms, 1 k-point, charged cell): 15 to 30 s each on 4 vCPUs (AMD EPYC), summing to 9.2 min.", "Together these used 3.0 vCPU-hours."]}}